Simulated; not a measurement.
{"formula": "C10H12MnN2O8S2", "space_group": "P2_1/c", "property": "electric field gradients and quadrupole couplings", "method": {"name": "r²SCAN+rVV10", "program": "dft", "known_error": "In our tests on 74 crystals, none a known magnet or with a U, 83 quadrupole couplings lay typically 10% from the measured ones, but small ones can be far off, and in four salts with nearly degenerate d orbitals Fe's Mössbauer splittings were mostly 1.6 to 3 times too large."}, "notes": ["The gradients are for atoms at rest. Vzz is the tensor's principal value of largest size. A coupling is the size of eQVzz/h, for the isotope's tabulated quadrupole moment Q (Stone, IAEA, INDC(NDS)-0833, 2021). A site's number counts its element's sites in the structure's order.", "The gradients are those of the magnetic state, whose order, uneven filling of the orbitals or slight distortion can give a site a gradient or an asymmetry that the structure's symmetry forbids. Where it makes a site's atoms differ, the largest is given. An NQR line leaves out the hyperfine field of that order, which would split it.", "Our tests had no ²H, and no ¹⁴N in a molecule. Where water or a CH₃, NH₃ or NH₄ group turns, a measured coupling is an average, and can be far smaller.", "The remaining notes are on the crystal's structure and ground state.", "Without a U, the gap in r²SCAN+rVV10 of a compound with moments on an open d shell can be several times too narrow.", "r²SCAN+rVV10 can choose the wrong magnetic order, or give one to a crystal that really has none."], "caution": "Some of these results are doubtful; see the notes after them.", "values": {"sites": {"N": {"Vzz_1e21_V_per_m2": -7.61, "asymmetry": 0.21, "isotope": "14N", "quadrupole_coupling_size_MHz": 3.76, "highest_NQR_line_MHz": 3.02}, "H1": {"Vzz_1e21_V_per_m2": 2.72, "asymmetry": 0.08, "isotope": "2H", "quadrupole_coupling_size_MHz": 0.188, "highest_NQR_line_MHz": 0.145}, "H2": {"Vzz_1e21_V_per_m2": 3.53, "asymmetry": 0.14, "isotope": "2H", "quadrupole_coupling_size_MHz": 0.244, "highest_NQR_line_MHz": 0.191}, "H3": {"Vzz_1e21_V_per_m2": 3.41, "asymmetry": 0.13, "isotope": "2H", "quadrupole_coupling_size_MHz": 0.236, "highest_NQR_line_MHz": 0.184}, "H4": {"Vzz_1e21_V_per_m2": 2.77, "asymmetry": 0.05, "isotope": "2H", "quadrupole_coupling_size_MHz": 0.191, "highest_NQR_line_MHz": 0.146}, "H5": {"Vzz_1e21_V_per_m2": 2.82, "asymmetry": 0.08, "isotope": "2H", "quadrupole_coupling_size_MHz": 0.195, "highest_NQR_line_MHz": 0.15}, "H6": {"Vzz_1e21_V_per_m2": 2.85, "asymmetry": 0.04, "isotope": "2H", "quadrupole_coupling_size_MHz": 0.197, "highest_NQR_line_MHz": 0.15}, "Mn": {"Vzz_1e21_V_per_m2": 2.69, "asymmetry": 0.67, "Vzz_axis": "at 21° to its shortest bond (to O)", "isotope": "55Mn", "quadrupole_coupling_size_MHz": 21.5, "highest_NQR_line_MHz": 5.99}, "C1": {"Vzz_1e21_V_per_m2": 3.54, "asymmetry": 0.8}, "C2": {"Vzz_1e21_V_per_m2": 3.36, "asymmetry": 0.17}, "C3": {"Vzz_1e21_V_per_m2": 3.01, "asymmetry": 0.71}, "C4": {"Vzz_1e21_V_per_m2": 3.84, "asymmetry": 0.17}, "C5": {"Vzz_1e21_V_per_m2": -2.03, "asymmetry": 0.58}, "O1": {"Vzz_1e21_V_per_m2": -13.9, "asymmetry": 0.69, "isotope": "17O", "quadrupole_coupling_size_MHz": 8.61, "highest_NQR_line_MHz": 2.4}, "O2": {"Vzz_1e21_V_per_m2": 12.3, "asymmetry": 0.11, "isotope": "17O", "quadrupole_coupling_size_MHz": 7.6, "highest_NQR_line_MHz": 2.28}, "O3": {"Vzz_1e21_V_per_m2": 13.0, "asymmetry": 0.21, "isotope": "17O", "quadrupole_coupling_size_MHz": 8.04, "highest_NQR_line_MHz": 2.39}, "O4": {"Vzz_1e21_V_per_m2": 12.1, "asymmetry": 0.18, "isotope": "17O", "quadrupole_coupling_size_MHz": 7.51, "highest_NQR_line_MHz": 2.24}, "S": {"Vzz_1e21_V_per_m2": 1.24, "asymmetry": 0.45, "isotope": "33S", "quadrupole_coupling_size_MHz": 2.08, "highest_NQR_line_MHz": 1.07}}}, "structure": {"cell": {"a": 7.616, "b": 12.979, "c": 6.978, "beta": 94.98}, "sites": [["N", "4e", 0.2023, 0.1174, 0.1149], ["H", "4e", 0.0265, 0.2371, 0.0609], ["H", "4e", 0.1158, 0.6627, 0.7231], ["H", "4e", 0.1438, 0.5696, 0.8628], ["H", "4e", 0.2467, 0.1245, 0.6334], ["H", "4e", 0.397, 0.0088, 0.179], ["H", "4e", 0.4403, 0.675, 0.7656], ["Mn", "2a", 0, 0, 0], ["C", "4e", 0.1624, 0.2181, 0.1047], ["C", "4e", 0.2858, 0.2046, 0.6454], ["C", "4e", 0.3685, 0.0906, 0.1703], ["C", "4e", 0.4583, 0.2323, 0.7012], ["C", "4e", 0.5008, 0.6635, 0.2848], ["O", "4e", 0.0698, 0.5944, 0.7501], ["O", "4e", 0.1888, 0.7157, 0.1442], ["O", "4e", 0.2173, 0.5786, 0.3849], ["O", "4e", 0.297, 0.5465, 0.0601], ["S", "4e", 0.2832, 0.6232, 0.2112]], "relaxed_in": "r²SCAN+rVV10", "starting_structure": "a measured one from the Crystallography Open Database"}, "ground_state": {"method": "r²SCAN+rVV10", "program": "dft", "energy_above_hull_meV_per_atom": 204, "magnetic_order": "ferromagnetic", "kind_of_order_is_decided_in_this_method": false}, "notes_on_the_results": {"notes": ["By Löwdin's projections, Mn's d orbitals hold 5.21 electrons, and dxy + dx²−y² − (dxz + dyz)/2 − dz² is +0.02, with z along the axis of Vzz. These counts move charge from anions to cations, so they compare only between sites with like neighbours, and to about 0.03 electron. A positive imbalance makes Vzz more positive, but uneven p orbitals, which aren't counted, often outweigh it.", "Where the asymmetry is near 1, Vzz's sign and axis say little.", "The remaining notes are on the crystal's structure and ground state.", "Its volume ends 6% smaller than in the measured structure from which it began. The calculation leaves out thermal and zero-point expansion.", "The magnetic order is undecided, since the lowest states are too close to rank with confidence."]}, "run_times": {"this_property": ["r²SCAN+rVV10 single point with electric field gradients (70 atoms, 60 k-points, spin-polarised): 78 s on 16 vCPUs (AMD EPYC).", "r²SCAN+rVV10 single point (70 atoms, 60 k-points, spin-polarised): 1.9 min on 16 vCPUs (AMD EPYC).", "Together these used 52 vCPU-minutes."]}}